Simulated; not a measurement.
{"title": "A matched pair for the selective deposition of Mo: MoCl₅, with BuSH as the inhibitor, on Mo(110) and on H-terminated cristobalite", "precursor": "MoCl₅ [molybdenum pentachloride]", "inhibitor": "BuSH [butanethiol]", "co-reactant": "H₂ [hydrogen]", "series": ["Selective deposition: MoCl₅ [molybdenum pentachloride], after BuSH [butanethiol], on two surfaces. The first is bare Mo(110), and the second is each member in turn"], "method": "Plane-wave PAW DFT, on periodic slabs. Learned potentials quenched any glass and proposed the poses and paths, and r²SCAN+rVV10 refined the lowest, so it gives the structures, bond lengths and charges. The other functionals' energies are single points on those structures, with hybrids only where the slab has a gap. A lower pose or path may exist, and only a few sorts of first reaction were searched. On a layer those were up to three sorts at what is left of the surface, and one attack on the inhibitor.", "known_errors": "Such calculations failed our test of whether they predict a measured selectivity. A kinetic rule, which we fixed beforehand, turned their energies into a call of growth on one surface, on the other, or with no selectivity. It was right for 22 of 50 published cases (44%), where always saying “no selectivity” is right for 25. Of the 25 selective cases it got 6 and had 3 backwards, and it called 9 of the other 25 selective. Where all the functionals agreed it was right for 19 of 38. On 24 further cases it got 11, as does that same guess. This tests the slabs, the energies and that rule together, and says nothing of any one energy's accuracy. The simpler comparisons of rates that are given here weren't tested themselves, and neither they nor the methods' agreement should be read as a forecast of whether or where a film grows. Each surface is one small, ideal patch, which is taken to stay as it is. A rate is that of the most reactive site that was found, however scarce, so a face with few such sites can seem as reactive as one with many. Steps, grain boundaries, dirt, later reactions, the precursor's decomposition in the gas and the growth of nuclei are left out, so a ratio of first steps' rates isn't a film's selectivity. This method's transition states missed our check against measurements: r²SCAN+rVV10 put 18 of 19, mostly of small molecules on silicon and metals, lower against the gas than experiments do, and was off by 0.38 eV on average (76% of their mean size, or 3.7 decades in a rate at 250 °C), and rev-vdW-DF2 by 0.30 eV (59%). A second check judged r²SCAN+rVV10's mean errors by pass marks that we fixed beforehand. Its measurements are mostly of small molecules, and its desorptions mostly of weakly bound ones, near 200 K. The 55 free-energy barriers to desorption from metals were 22% off, mostly too high, which passes, but is no better than guessing one value for all (rev-vdW-DF2 was 30% off, mostly too low, and misses). Without Au and Ag r²SCAN+rVV10's error is 32%, which would miss. The 31 on bare oxides and graphite were 18% off, which passes (rev-vdW-DF2 was 29% off, and misses). The 20 prefactors of desorption were 1.5 decades off, mostly too high, which only just passes, but is no better than guessing one value for all. The 16 free-energy barriers to a first reaction on metals were 26% off, mostly too low, which misses (rev-vdW-DF2 was 26% off, mostly too low, and misses). The 14 free-energy barriers to a layer's decomposition on metals were 51% off, mostly too high, which misses, and is no better than guessing one value for all (rev-vdW-DF2 was 50% off, and misses). The worst was four times too high, in a perfect layer that left its fragments no free site, and 3 more layers gave no value. The 10 chances that a precursor reacts at a collision were 4.2 decades off, too high in 8, which misses, and is no better than guessing one value for all (rev-vdW-DF2 was 4.0 decades off, too high in 8, and misses). About half of those references are our estimates from the dose that saturates a face, whereas the calculation is for its best site. The 12 chances that H₂ or CH₄ reacts at a collision with a metal were 1.6 decades off, too high in 12, which passes (rev-vdW-DF2 was 1.0 decades off, too high in 10, and passes). The 43 full layers' densities were 27% off, which misses. On metals the outcome was right for 42 of 43 molecules that react on heating, and 18 of 27 that leave whole, which misses. Another 5 of its slowest cases hadn't ended. No rate was checked for a precursor of Mo, Ru or Hf, on a native oxide, or for any precursor on a layer.", "definitions": "Energies are electronic ones, in eV, with no zero-point term. A binding energy, a top and a reaction energy count from the surface and the molecule apart, and are negative where they lie lower. A reaction's top is its highest saddle, or what stands in for one, and its products may lie higher still. Its barrier is that top above the whole molecule's bound state, as it's given. No barrier was searched between that state and the gas or a path's start, so the desorption barrier is taken as the binding's size. A reaction's values are those of the site where its path was followed, and its product may lie lower at another. A table of the fastest reaction's rates takes each method's own fastest at each temperature. But on a layer each reaction's way in from the gas was followed too, and gives the top where it's the harder step. A layer's loss counts from the intact layer, with any co-reactant apart. It's that of one of the better-held molecules, so a weaker one may go sooner, and the last ones later. A method that has no value for it is given r²SCAN+rVV10's in the fates. Those and the uptakes are a freshly dosed layer's, before any co-reactant. A star marks what is bound to the surface, and ·H a molecule or ligand that has taken up a hydrogen.", "rates": {"about": "Rates are by transition-state theory, from each named method's energies on r²SCAN+rVV10's structures, with a value for each temperature. The spread is the range of the methods' logarithms. rev-vdW-DF2 and optB88-vdW are close kin, so their agreement shows little. Gases are ideal, with their translation, rigid rotation, symmetry number and spin. Calculated vibrations are r²SCAN+rVV10's harmonic ones, of the whole molecule and of the surface's light atoms that it engages. A small imaginary one counts as real, and any under 50 cm⁻¹ is raised to that. Vibrations from the clean face are r²SCAN+rVV10's harmonic ones for the same sort of state without the inhibitor, so they leave out any entropy that crowding takes. Estimated vibrations come from a rule of ours, which turns a gas's rigid motions into soft vibrations and is fitted to calculated ones, so their prefactors are only typical ones. On 919 calculated states, most of them outside that fit, it misses the free energy's thermal part by 12% on average (about 13-fold in a rate at 280 °C), and by far more with bulky ligands, so it's shifted to match a like calculated state where there is one. Every site is taken to cover 0.2 nm², to match the calculated one, to ignore its neighbours and to trap each molecule that strikes it while it's empty. Desorption follows from that by detailed balance. “At once” marks a constant over kT/h, about 10¹³ s⁻¹, where this theory fails and no spread is given. A reaction's rate is how fast an unreacted site is converted for good, if that were its only reaction. A product can fall back until its by-product leaves, or until a further step uses it up, which is assumed to take a second. Only the time that a site spends unreacted is counted, unless a reaction's note says otherwise, so a rate can exceed that step's. A reaction with no barrier, whose product lies below the bound molecule, is taken straight from the gas, with no wait as that molecule, so its rate is an upper limit. A layer's group that leaves as a molecule counts as lost only once it's in the gas. An H atom that splits off an arriving molecule on a metal is assumed not to return. The rate includes the wait for a molecule, so it can't exceed the collisions, and methods that all reach that limit may still differ on the barrier. Tunnelling, other conformers and a weakly bound molecule's free gliding are left out, so the spread isn't the whole error. These are single steps on an ideal face, and not rates of growth.", "celsius": [250, 400, 550], "pressures_Pa": {"precursor": 10, "inhibitor": 100, "co-reactant": 100}}, "surfaces": {"Mo(110)": {"is": "bare Mo(110)", "work_function_eV": {"r²SCAN+rVV10": 4.74}}, "H-terminated cristobalite": {"is": "α-cristobalite SiO₂(101) with 4.9 Si–H per nm²", "slab's_band_edges_from_the_vacuum_eV": {"r²SCAN+rVV10": {"highest_filled": -8.14, "lowest_empty": -0.74}, "HSE06-D3(BJ)": {"highest_filled": -8.93, "lowest_empty": -0.38}}}}, "precursor_on_the_clean_surfaces": {"Mo(110)": {"cell": "1.12 nm², 64 atoms before the gas, 3×3 k-points and 510 eV", "doubts": ["Some of these results are doubtful; see the notes after them."], "whole_molecule": {"held_by": "4 bonds between its Mo and the face's Mo and 8 bonds between its Cl and the face's Mo", "shortest_distances_Å": {"its Mo to the face's Mo": 2.58, "its Cl to the face's Mo": 2.41}, "its_most_stretched_bond": "Mo–Cl, by 16%", "bader_charge_of_the_bound_molecule_e": -1.8, "binding_energy_eV": {"r²SCAN+rVV10": -6.78, "rev-vdW-DF2": -6.31, "optB88-vdW": -6.23, "spread": "0.55 eV (8%)"}, "vibrations": "calculated", "desorption": {"log10_prefactor_per_second_at_400_C": 17.4, "log10_rate_constant_per_second": {"r²SCAN+rVV10": [-46.6, -32.3, -23.3], "rev-vdW-DF2": [-42.0, -28.8, -20.4], "optB88-vdW": [-41.3, -28.2, -19.9], "spread": [5.3, 4.1, 3.4]}}}, "fastest_reaction_by_r²SCAN+rVV10_at_400_C": {"equation": "MoCl₅ → MoCl₄* + Cl*", "doubts": ["Some of these results are doubtful; see the notes after them."], "sort": "scission of its Mo–Cl bond", "bader_charge_of_the_gas's_atoms_at_its_end_e": -2.19, "reaction_energy_eV": {"r²SCAN+rVV10": -7.56, "rev-vdW-DF2": -6.98, "optB88-vdW": -6.85, "spread": "0.71 eV (9%)"}, "vibrations": "calculated", "notes_on_the_results": {"doubts": ["No barrier was found on the path to its product, so its rate is an upper limit."]}}, "notes_on_the_results": {"doubts": ["The search for poses also met a reacted state (MoCl₅ → MoCl₃* + Cl* + Cl*) at about -7.7 eV in r²SCAN+rVV10, below the bound molecule and every product on the surface that is given. No path to it is given, so the molecule may be held more firmly than these values and rates suggest."]}}, "H-terminated cristobalite": {"cell": "1.63 nm², 104 atoms before the gas, 1×1 k-points and 540 eV", "whole_molecule": {"held_by": "no bond or hydrogen bond, going by distances", "shortest_distances_Å": {"its Mo to the face's O": 3.57}, "its_most_stretched_bond": "Mo–Cl, by 4%", "bader_charge_of_the_bound_molecule_e": -0.01, "binding_energy_eV": {"r²SCAN+rVV10": -0.46, "rev-vdW-DF2": -0.4, "optB88-vdW": -0.6, "HSE06-D3(BJ)": -0.64, "spread": "0.24 eV (52%)"}, "vibrations": "calculated", "desorption": {"log10_rate_constant_per_second": {"r²SCAN+rVV10": ["at once", "at once", "at once"], "rev-vdW-DF2": ["at once", "at once", "at once"], "optB88-vdW": [12.1, 13.1, "at once"], "HSE06-D3(BJ)": [11.7, 12.8, "at once"]}}}, "fastest_reaction_by_r²SCAN+rVV10_at_400_C": {"equation": "Si–H* + MoCl₅ → Si–Cl* + MoHCl₄", "sort": "a swap of its Cl for the hydrogen of the face's Si–H", "lengths_at_its_top_Å": {"Si–H, parting": 1.61, "Si–Cl, forming": 2.49, "Mo–H, forming": 1.82}, "reaction_energy_with_the_by_product_in_the_gas_eV": {"r²SCAN+rVV10": -0.3, "rev-vdW-DF2": -0.18, "optB88-vdW": -0.17, "HSE06-D3(BJ)": -0.46, "spread": "0.29 eV (97%)"}, "desorption_barrier_of_the_by_product_eV": {"r²SCAN+rVV10": 0.39, "rev-vdW-DF2": 0.31, "optB88-vdW": 0.47, "HSE06-D3(BJ)": 0.53, "spread": "0.22 eV (56%)"}, "vibrations": "calculated", "log10_prefactor_per_second_at_400_C": 11.9}, "other_reactions": [{"equation": "Si–H* + MoCl₅ → Si–MoCl₄* + HCl", "r²SCAN+rVV10": {"reaction_energy_with_the_by_product_in_the_gas_eV": 0.57}}]}}, "inhibitor_on_the_clean_surfaces": {"Mo(110)": {"cell": "1.12 nm², 64 atoms before the gas, 3×3 k-points and 510 eV", "whole_molecule": {"held_by": "2 bonds between its S and the face's Mo", "shortest_distances_Å": {"its S to the face's Mo": 2.42}, "bader_charge_of_the_bound_molecule_e": -0.24, "binding_energy_eV": {"r²SCAN+rVV10": -2.05, "rev-vdW-DF2": -1.85, "optB88-vdW": -1.84, "spread": "0.21 eV (10%)"}, "vibrations": "calculated", "desorption": {"log10_prefactor_per_second_at_400_C": 17.8, "log10_rate_constant_per_second": {"r²SCAN+rVV10": [-0.9, 3.3, 5.9], "rev-vdW-DF2": [1.0, 4.8, 7.1], "optB88-vdW": [1.1, 4.9, 7.2], "spread": [2.0, 1.6, 1.3]}}}, "fastest_reaction_by_r²SCAN+rVV10_at_400_C": {"equation": "BuSH → C₄H₉S* + H*", "sort": "a reaction in which its S–H bond parts", "lengths_at_its_top_Å": {"S–H, parting": 1.41}, "bader_charge_of_the_gas's_atoms_at_its_end_e": -1.1, "reaction_energy_eV": {"r²SCAN+rVV10": -3.77, "rev-vdW-DF2": -3.44, "optB88-vdW": -3.4, "spread": "0.37 eV (10%)"}, "vibrations": "calculated and estimated", "log10_prefactor_per_second_at_400_C": 12.4}, "other_reactions": [{"equation": "BuSH → SBu* + H*, by S–H scission", "r²SCAN+rVV10": {"reaction_energy_eV": -3.78}}, {"equation": "BuSH → C₄H₉S* + H*, by C–H scission", "r²SCAN+rVV10": {"reaction_energy_eV": -2.39}}]}, "H-terminated cristobalite": {"cell": "1.63 nm², 104 atoms before the gas, 1×1 k-points and 540 eV", "whole_molecule": {"held_by": "no bond or hydrogen bond, going by distances", "shortest_distances_Å": {"its H to the face's Si": 2.99}, "bader_charge_of_the_bound_molecule_e": 0.01, "binding_energy_eV": {"r²SCAN+rVV10": -0.42, "rev-vdW-DF2": -0.37, "optB88-vdW": -0.56, "HSE06-D3(BJ)": -0.5, "ωB97M-V": -0.47, "spread": "0.19 eV (45%)"}, "vibrations": "calculated", "desorption": {"log10_rate_constant_per_second": {"r²SCAN+rVV10": ["at once", "at once", "at once"], "rev-vdW-DF2": ["at once", "at once", "at once"], "optB88-vdW": [12.3, "at once", "at once"], "HSE06-D3(BJ)": [12.9, "at once", "at once"], "ωB97M-V": ["at once", "at once", "at once"]}}}, "fastest_reaction_by_r²SCAN+rVV10_at_400_C": {"equation": "Si–H* + BuSH → Si–SBu* + H₂", "sort": "coupling of its S–H with the face's Si–H, which frees H₂", "lengths_at_its_top_Å": {"Si–H, parting": 1.67, "S–H, parting": 1.52, "H–H, forming": 1.14, "S–Si, forming": 2.44}, "reaction_energy_with_the_by_product_in_the_gas_eV": {"r²SCAN+rVV10": -0.76, "rev-vdW-DF2": -0.71, "optB88-vdW": -0.86, "HSE06-D3(BJ)": -0.8, "ωB97M-V": -0.75, "spread": "0.15 eV (20%)"}, "desorption_barrier_of_the_by_product_eV": {"r²SCAN+rVV10": 0.02, "rev-vdW-DF2": 0.04, "optB88-vdW": 0.05, "HSE06-D3(BJ)": 0.05, "ωB97M-V": 0.03, "spread": "0.03 eV"}, "vibrations": "calculated", "log10_prefactor_per_second_at_400_C": 11.7}, "other_reactions": [{"equation": "BuSH → SBu* + H*, by S–H scission, opening one of the face's Si–O bonds", "r²SCAN+rVV10": {"reaction_energy_eV": 0.92}, "notes_on_the_results": {"doubts": ["At 400 °C its product mostly falls back."]}}]}}, "inhibitor_layers": {"Mo(110)": {"form": "a layer of C₄H₉S from BuSH, held by S–Mo bonds (BuSH → C₄H₉S* + ½ H₂)", "molecules_in_the_cell": 9, "molecules_per_nm2": 5.9, "height_Å": 7.8, "bonds_to_the_face": {"S–Mo": {"for_each_molecule": 3.0, "mean_Å": 2.52}}, "share_of_the_face_hidden_from_above": 1.0, "widest_opening_from_above_Å": 0.0, "widest_opening_with_one_missing_Å": 0.5, "energy_of_adding_the_first_eV": {"r²SCAN+rVV10": -3.02, "rev-vdW-DF2": -2.81, "optB88-vdW": -2.8, "spread": "0.22 eV (7%)"}, "loss_by_heat": {"equation": "C₄H₉S* → C₄H₉* + S*", "doubts": ["Some of these results are doubtful; see the notes after them."], "reaction_energy_eV": {"r²SCAN+rVV10": -0.21, "rev-vdW-DF2": -0.24, "optB88-vdW": -0.14, "spread": "0.10 eV (48%)"}, "vibrations": "calculated and estimated", "notes_on_the_results": {"doubts": ["By r²SCAN+rVV10 at 400 °C its product mostly falls back, so its rate of crossing is an upper limit on its decomposing by this path.", "In C₄H₉S* → C₄H₉* + S* nothing was followed to the gas. Its products were reached by no joined path, and may still lie far above their lowest places. So the molecule may decompose nearly as fast as it crosses that top.", "Its reaction energy is that of a lower form of the product, to which no way was calculated.", "The layer is crowded, in that its weakest molecule gains 0.7 eV less than a lone one in r²SCAN+rVV10. Any one molecule's loss can relieve that, so a fast loss may only thin the layer."]}}, "loss_by_H₂": {"equation": "C₄H₉S* + H₂ → BuSH + H*", "doubts": ["Some of these results are doubtful; see the notes after them."], "reaction_energy_with_the_by_product_in_the_gas_eV": {"r²SCAN+rVV10": 1.88, "rev-vdW-DF2": 1.78, "optB88-vdW": 2.0, "spread": "0.22 eV (12%)"}, "vibrations": "calculated", "log10_rate_per_molecule_per_second": {"r²SCAN+rVV10": [-10.2, -4.6, -2.1], "rev-vdW-DF2": [-7.8, -3.8, -1.6], "optB88-vdW": [-9.7, -5.4, -2.9], "spread": [2.4, 1.6, 1.3]}, "notes_on_the_results": {"doubts": ["Its saddle is that of one stage of the reaction, and wasn't joined to the reactants and the product, so a higher one may lie on the way.", "The saddle relaxes back to a split H₂, whose energy is known only in r²SCAN+rVV10. The other methods' rates shift that by their median difference in 35 like losses on this face.", "This is of H₂'s binding. No bound state of the whole molecule was found.", "The layer is crowded, in that its weakest molecule gains 0.7 eV less than a lone one in r²SCAN+rVV10. Any one molecule's loss can relieve that, so a fast loss may only thin the layer."]}}}, "H-terminated cristobalite": {"no_layer": "No layer was built, since by r²SCAN+rVV10 the whole molecule leaves within a second even at 100 °C, and no reaction that was found would leave a lasting product within an hour at 1 kPa and up to 400 °C."}}, "precursor_on_a_full_layer": {"Mo(110)": {"note": "These take the layer as given, though r²SCAN+rVV10 doesn't show it to stay at 250 or 400 or 550 °C.", "doubts": ["Some of these results are doubtful; see the notes after them."], "whole_molecule": {"held_by": "the charge that it has traded with the surface, with no bond or hydrogen bond, going by distances", "shortest_distances_Å": {"its Mo to an inhibitor's H": 2.75}, "height_of_its_Mo_above_the_undisturbed_layer's_highest_heavy_atom_Å": 2.9, "bader_charge_of_the_bound_molecule_e": -0.74, "binding_energy_eV": {"r²SCAN+rVV10": -1.75, "rev-vdW-DF2": -1.33, "optB88-vdW": -1.53, "spread": "0.42 eV (24%)"}, "vibrations": "estimated", "desorption": {"log10_prefactor_per_second_at_400_C": 16.8, "log10_rate_constant_per_second": {"r²SCAN+rVV10": [1.4, 4.8, 7.0], "rev-vdW-DF2": [5.4, 8.0, 9.6], "optB88-vdW": [3.5, 6.5, 8.4], "spread": [4.0, 3.2, 2.6]}}}, "notes_on_the_results": {"doubts": ["The whole precursor binds more strongly once it has entered between the inhibitors, which is listed as a reaction.", "The bound precursor is partly or wholly an ion, with no bond to the face or the layer. Such ions repel, so this binding holds only for about one to a cell, and doesn't show that they would fill the sites. No hybrid checked that transfer of charge, which semilocal functionals tend to overstate."]}}}, "precursor_on_a_layer_with_one_molecule_missing": {"Mo(110)": {"note": "These take the layer as given, though r²SCAN+rVV10 doesn't show it to stay at 250 or 400 or 550 °C.", "doubts": ["Some of these results are doubtful; see the notes after them."], "not_searched": ["The products of scission of its Mo–Cl bond didn't keep their bonds as DFT relaxed them."], "whole_molecule": {"held_by": "the charge that it has traded with the surface, with no bond or hydrogen bond, going by distances", "shortest_distances_Å": {"its Cl to an inhibitor's H": 2.59}, "height_of_its_Mo_above_the_undisturbed_layer's_highest_heavy_atom_Å": 1.5, "bader_charge_of_the_bound_molecule_e": -0.89, "binding_energy_eV": {"r²SCAN+rVV10": -2.23, "rev-vdW-DF2": -1.7, "optB88-vdW": -1.92, "spread": "0.53 eV (24%)"}, "vibrations": "estimated", "desorption": {"log10_prefactor_per_second_at_400_C": 16.8, "log10_rate_constant_per_second": {"r²SCAN+rVV10": [-3.3, 1.2, 4.1], "rev-vdW-DF2": [1.8, 5.2, 7.3], "optB88-vdW": [-0.2, 3.6, 6.0], "spread": [5.1, 4.0, 3.2]}}}, "fastest_reaction_by_r²SCAN+rVV10_at_400_C": {"doubts": ["Some of these results are doubtful; see the notes after them."], "sort": "an attack at the S that anchors the inhibitor, with a ligand going to the face's Mo", "reaction_energy_eV": {"r²SCAN+rVV10": -4.33, "rev-vdW-DF2": -4.27, "optB88-vdW": -4.29, "spread": "0.06 eV (1%)"}, "vibrations": "estimated", "log10_prefactor_per_second_at_400_C": 12.2, "notes_on_the_results": {"doubts": ["A constrained structure stands in for its transition state, so its rate is rough.", "Its top is a structure with the whole precursor held where its way in between the inhibitors was hardest in the learned potential. That top, and so the barrier, are those of getting in between the inhibitors, and not of the change in bonds.", "The surface without what leaves was built afresh from the undisturbed layer, which gave a lower form than the search's own. No path to that form was searched.", "Other bonds changed too, or an inhibitor was pushed up, and the energies include that."]}}, "notes_on_the_results": {"doubts": ["The whole precursor binds more strongly once it has entered between the inhibitors, which is listed as a reaction.", "The bound precursor is partly or wholly an ion, with no bond to the face or the layer. Such ions repel, so this binding holds only for about one to a cell, and doesn't show that they would fill the sites. No hybrid checked that transfer of charge, which semilocal functionals tend to overstate."]}}}, "comparison": {"about": "These are calculated steps on ideal slabs, and no forecast of whether or where a film grows, even where the methods agree. A rule that we built on such steps called 22 of 50 published cases of selective deposition rightly (44%), where always saying “no selectivity” gets 25. What follows comes from the same states as the rates above. The precursor's uptake is how often an empty site gains it for at least a second. Where the bound molecule stays that long, every collision is assumed to count, less any that a calculated saddle before that state turns back. Otherwise it's the collisions times the chance of its likeliest reaction that leaves its central atom there. It has a range where a product can fall back or carry that atom off, or where the whole molecule, if it ignored its neighbours, would fill most sites but leaves within a second, as the further step that uses that state up takes a second or no time. Where r²SCAN+rVV10 has a by-product leave within that second, its calculated exit is the further step, and gives no range. By our own criterion the inhibitor stays where a lone molecule takes the layer's form within 100 s at 100 Pa, and then can't return to the gas within a second. A form that loses an H to a metal, or an acidic one to a bare metallic nitride's N or a metal's adsorbed O (whose hop to the metal is assumed), stays instead unless it's over 0.2 eV uphill in free energy, with that H adsorbed or gone as H₂ at 0.1 Pa, and always where we lack the H's energy. The layer is then taken to be complete, unless heat removes one of its molecules, or takes one over the top of a scission on a metal (other than a β hydrogen's), within a second, which may only thin it, and the precursor then has no rate. Nor has it where a form that wouldn't last crosses such a top, or loses one of two fragments other than H, sooner than it returns to the gas. Otherwise, where no form stays the surface is taken to be clean, though a few molecules may still break there, and where only another form does, whose layer wasn't calculated, the precursor has no rate. A layer is full by our own cut-off on what a further molecule gains, and a missing molecule's site is as it was before the inhibitor came. Further bonds, cross-links and reactions of a molecule's leftover ligands are left out, and only a few sorts of loss were searched. A form that has given off a by-product is assumed not to return, though on a hydroxylated oxide it might, by taking a neighbouring OH's proton.", "the_inhibitor's_fate": {"Mo(110)": {"r²SCAN+rVV10": ["thins or decomposes", "thins or decomposes", "thins or decomposes"], "rev-vdW-DF2": ["thins or decomposes", "thins or decomposes", "thins or decomposes"], "optB88-vdW": ["thins or decomposes", "thins or decomposes", "thins or decomposes"]}, "H-terminated cristobalite": {"r²SCAN+rVV10": ["reacts too slowly to stay", "reacts too slowly to stay", "reacts too slowly to stay"], "rev-vdW-DF2": ["reacts too slowly to stay", "reacts too slowly to stay", "reacts too slowly to stay"], "optB88-vdW": ["reacts too slowly to stay", "reacts too slowly to stay", "reacts too slowly to stay"], "HSE06-D3(BJ)": ["reacts too slowly to stay", "reacts too slowly to stay", "reacts too slowly to stay"], "ωB97M-V": ["reacts too slowly to stay", "reacts too slowly to stay", "reacts too slowly to stay"]}}, "log10_of_the_precursor's_uptake_on_Mo(110)_over_that_on_H-terminated cristobalite": {"without the inhibitor": {"r²SCAN+rVV10": ["9.0 to 13.2", "8.0 to 11.3", "7.4 to 10.1"], "rev-vdW-DF2": ["10.0 to 14.5", "8.8 to 12.3", "8.0 to 10.9"], "optB88-vdW": ["8.5 to 13.1", "7.6 to 11.3", "7.0 to 10.0"], "spread": [1.5, 1.2, 1.0]}}, "at_400_C": {"without the inhibitor": "By r²SCAN+rVV10, on Mo(110) the precursor binds by 6.8 eV and stays, and is assumed to be taken up at every collision, which is an upper limit, as any barrier on its way in is left out. On H-terminated cristobalite the precursor is taken up by reacting (Si–H* + MoCl₅ → Si–MoCl₄* + HCl), at about 10^-7 s⁻¹, or at about 10^-4 s⁻¹ if the product of another path (Si–H* + MoCl₅ → Si–Cl* + MoHCl₄), which can fall back or desorb, is used up at once. On H-terminated cristobalite the precursor also reacts and leaves again (Si–H* + MoCl₅ → Si–Cl* + MoHCl₄), at about 10^-4 s⁻¹, which doesn't deposit its central atom but changes the face. Its calculated uptake is at least tenfold faster on Mo(110) by all 3 methods."}}, "run_times": {"about": "Measured hours of all the calculations that this pair draws on, most of which other records share. A card is a GPU.", "programs": ["dft", "dft", "PET-MAD-S 1.6.0", "simple-dftd3 1.7"], "r²SCAN+rVV10": {"core_hours": 2006.74}, "rev-vdW-DF2": {"core_hours": 308.14}, "optB88-vdW": {"core_hours": 256.24}, "HSE06-D3(BJ)": {"core_hours": 50.48}, "ωB97M-V": {"core_hours": 32.09}, "searches, and other runs": {"core_hours": 659.29, "card_hours": 0.22}}}